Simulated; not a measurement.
{"formula": "LaPd3Si", "space_group": "P4mm", "property": "plasma frequency and Fermi velocity", "method": {"name": "r²SCAN", "program": "The DFT code and BoltzTraP2 26.3.1", "known_error": "In our tests on 28 metals, its plasma frequencies missed the measured ones by 13% in the median and were mostly too high, most of all in the magnets Fe and FeSn, at 1.7 and 2.6 times the measured."}, "notes": ["BoltzTraP2 interpolated the bands from 210 irreducible k-points. The sums over the Fermi surface are at 300 K, without spin–orbit coupling. The plasma frequency is Drude's, unscreened. All electrons are taken to have one mean free path λ, which isn't calculated. Correlations that make electrons heavier are left out."], "values": {"plasma_frequency_eV": 4.18, "rms_fermi_velocity_1e5_m_per_s": 4.81, "resistivity_times_mean_free_path_1e-16_ohm_m2": 15.4, "lowest_plasma_frequency_eV": 3.82, "highest_plasma_frequency_eV": 4.83, "resistivity_times_mean_free_path_along_best_axis_1e-16_ohm_m2": 12.1, "resistivity_times_mean_free_path_along_worst_axis_1e-16_ohm_m2": 17.7}, "structure": {"cell": {"a": 4.207, "c": 5.318}, "sites": [["La", "1a", 0, 0, 0], ["Pd", "1b", 0.5, 0.5, 0.1469], ["Pd", "2c", 0.5, 0, 0.4909], ["Si", "1b", 0.5, 0.5, 0.7044]], "relaxed_in": "r²SCAN", "starting_structure": "a calculated one, made by putting other elements into a structure from the Materials Project or the Crystallography Open Database and relaxing it with the learned potential PET-OMat"}, "ground_state": {"method": "r²SCAN", "program": "dft", "energy_above_hull_meV_per_atom": 0, "magnetic_order": "none"}, "notes_on_the_results": {"notes": ["The plasma frequency is 3.82 eV in the ab plane and 4.83 along c, with a root mean square of 4.18. On their own k-mesh, these sums have 0.54 states per eV and atom at the Fermi level.", "The resistivity times λ is 17.7 × 10⁻¹⁶ Ω m² in the ab plane and 12.1 along c, with a harmonic mean of 15.4."]}, "run_times": {"this_property": ["r²SCAN single point with band energies, 3 runs (5 atoms, 490 k-points): from 11 s (bands at 90 k-points) to 26 s (bands at 320 k-points) on 4 vCPUs (AMD EPYC), summing to 48 s.", "BoltzTraP2, band interpolation and Boltzmann transport, 2 runs (5 atoms, 3 bands): 8 s (90 irreducible k-points) and 8 s (210 irreducible k-points) on 4 vCPUs (AMD EPYC).", "Together these used 4.3 vCPU-minutes."]}}